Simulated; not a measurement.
{"formula": "C26H29HgNO3", "space_group": "P1", "property": "refractive index and optical absorption", "method": {"name": "r²SCAN+rVV10 by independent particles, moved to HSE06's gap, without excitons, local fields, phonons or spin–orbit coupling", "program": "dft", "known_error": "In our tests on three crystals of molecules or rare-gas atoms the refractive index was 6 to 9% too high, partly because their relaxed cells are denser than the measured ones."}, "notes": ["Local fields, which are strong in a molecule or a molecular ion, would lower the index most along its bonds, and can halve the birefringence, though they hardly changed a carbonate's. If p, d or f levels of Hg form a band edge, spin–orbit coupling mixes them, which can brighten a weak or forbidden transition, though not one that parity forbids, and can shrink the spread between polarisations.", "The onsets rest on HSE06's gap, which is too narrow in such crystals, and leave out excitons, which lower a real edge and so take back much of that error, or reverse it. In our two tests, that gap lay 0.3 and 0.4 eV above the measured edge of absorption.", "Coordinates of k are in the reciprocal axes of the conventional cell.", "The remaining notes are on the crystal's structure and ground state.", "In a crystal of molecules, the gap in r²SCAN+rVV10 was typically 35 to 45% narrower than by G₀W₀ in our tests."], "values": {"refractive_index_at_long_wavelengths": 1.78, "electronic_permittivity": 3.18, "refractive_index_at_589_nm": 1.83, "refractive_index_at_589_nm_by_polarisation": {"at 49° from b": 1.69, "at 45° from a": 1.84, "at 15° from c": 1.94}, "birefringence_at_long_wavelengths": 0.216, "birefringence_at_589_nm": 0.245, "abbe_number": 24, "onset_of_direct_absorption_at_1_per_μm_eV": 4.03, "onset_above_band_gap_eV": 0.19, "onset_of_direct_absorption_at_10_per_μm_eV": 4.52, "direct_absorption_at_589_nm_per_μm": 0, "efficiency_of_an_ideal_solar_cell_0.5_μm_thick_by_direct_absorption_percent": 0.0}, "structure": {"cell": {"a": 5.103, "b": 10.106, "c": 11.086, "alpha": 71.73, "beta": 85.44, "gamma": 79.93}, "sites": [["N", "1a", -0.003, 0.0032, 0.0033], ["H", "1a", 0.0481, 0.6571, 0.8422], ["H", "1a", 0.0054, 0.21, 0.0161], ["H", "1a", 0.0288, 0.5916, 0.4095], ["H", "1a", 0.1201, 0.2348, 0.8214], ["H", "1a", 0.2, 0.8526, 0.8369], ["H", "1a", 0.1676, 0.5071, 0.7275], ["H", "1a", 0.2099, 0.4527, 0.588], ["H", "1a", 0.2719, 0.1827, 0.3525], ["H", "1a", 0.241, 0.3298, 0.1343], ["H", "1a", 0.3118, 0.3545, 0.9055], ["H", "1a", 0.3443, 0.0956, 0.7881], ["H", "1a", 0.3494, 0.8657, -0.0056], ["H", "1a", 0.4005, 0.0188, 0.0262], ["H", "1a", 0.4005, 0.0884, 0.5779], ["H", "1a", 0.453, 0.4723, 0.2296], ["H", "1a", 0.5464, 0.9793, 0.225], ["H", "1a", 0.5753, 0.5347, 0.7699], ["H", "1a", 0.5671, 0.4259, 0.4567], ["H", "1a", 0.6388, 0.0603, 0.3905], ["H", "1a", 0.6876, 0.1589, 0.0287], ["H", "1a", 0.6927, 0.3298, 0.6823], ["H", "1a", 0.7733, 0.7339, 0.7406], ["H", "1a", 0.752, 0.0911, 0.8513], ["H", "1a", 0.8718, 0.9568, 0.5079], ["H", "1a", 0.8969, 0.9331, 0.3549], ["H", "1a", 0.8583, 0.3529, 0.2912], ["H", "1a", 0.9107, 0.0838, 0.1559], ["H", "1a", 0.971, 0.9481, 0.7167], ["H", "1a", 0.9397, 0.5853, 0.6016], ["Hg", "1a", 0.8737, 0.6819, 0.1392], ["C", "1a", 0.0564, 0.2026, 0.6458], ["C", "1a", 0.123, 0.7503, 0.2389], ["C", "1a", 0.1361, 0.1467, 0.7823], ["C", "1a", 0.1456, 0.2154, 0.4249], ["C", "1a", 0.1425, 0.6769, 0.3687], ["C", "1a", 0.1479, 0.542, 0.625], ["C", "1a", 0.217, 0.1619, 0.5515], ["C", "1a", 0.2662, 0.9393, 0.0468], ["C", "1a", 0.27, 0.8602, 0.1875], ["C", "1a", 0.2991, 0.7117, 0.4477], ["C", "1a", 0.3653, 0.4038, 0.0758], ["C", "1a", 0.4032, 0.4186, 0.9471], ["C", "1a", 0.4313, 0.8947, 0.2665], ["C", "1a", 0.4484, 0.822, 0.3958], ["C", "1a", 0.4869, 0.4848, 0.1289], ["C", "1a", 0.5539, 0.5174, 0.8717], ["C", "1a", 0.6475, 0.5814, 0.0559], ["C", "1a", 0.6739, 0.5991, 0.9251], ["C", "1a", 0.7591, 0.9564, 0.4287], ["C", "1a", 0.7489, 0.3511, 0.4833], ["C", "1a", 0.8361, 0.7037, 0.8395], ["C", "1a", 0.8196, 0.2966, 0.6101], ["C", "1a", 0.8958, 0.1197, 0.0526], ["C", "1a", 0.9125, 0.3107, 0.3902], ["C", "1a", 0.9604, 0.0406, 0.8665], ["C", "1a", 0.9973, 0.9125, 0.82], ["O", "1a", 0.3142, 0.6469, 0.5755], ["O", "1a", 0.5969, 0.8496, 0.479], ["O", "1a", 0.8073, 0.8253, 0.8809]], "relaxed_in": "r²SCAN+rVV10", "starting_structure": "a measured one from the Crystallography Open Database"}, "ground_state": {"method": "r²SCAN+rVV10", "program": "dft", "energy_above_hull_meV_per_atom": 208, "magnetic_order": "none"}, "notes_on_the_results": {"notes": ["Every transition is moved up by 0.80 eV, which makes the least direct gap 4.00 eV, as in HSE06. The band gap in HSE06 is 3.84 eV, and without phonons nothing is absorbed between the two.", "The transition across r²SCAN+rVV10's least direct gap, at the zone-boundary point k = (0, 0.5, 0), is weak: its Kane energy 2|p|²/m is 0.14 eV, as a mean over polarisations. The first transition at that point whose mean Kane energy is 1 eV or more lies 0.95 eV higher.", "Some polarisation reaches 1 per μm at 4.00 eV, and at 4.26 eV all of them do, a spread of 0.25 eV. The first polarisation lies at 41° from c and the last at 45° from a, 78° apart.", "Up to 11 eV, the mean ε₂, smoothed by 0.1 eV, has peaks of 5.4 at 6.1 eV and 1.7 at 8.0 eV.", "The remaining notes are on the crystal's structure and ground state.", "Its volume ends 7% smaller than in the measured structure from which it began. The calculation leaves out thermal and zero-point expansion."]}, "run_times": {"this_property": ["HSE06 single point with band energies (60 atoms, 12 k-points, bands at 6 k-points): 32 s on 16 vCPUs (AMD EPYC).", "r²SCAN+rVV10 single point with independent-particle optics (60 atoms, 36 k-points, 18-point k-mesh for the optics, 224 bands, k·p interpolation between the k-points): 43 s on 16 vCPUs (AMD EPYC).", "r²SCAN+rVV10 single point with independent-particle optics (60 atoms, 36 k-points, 1 k-point for the optics, 82 empty bands): 73 s on 16 vCPUs (Intel Xeon).", "Together these used 39 vCPU-minutes."]}}